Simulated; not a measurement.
{"formula": "Hf3Ru3GeSi2", "space_group": "P-62m", "property": "optical response and colour of a metal", "method": {"name": "r²SCAN", "program": "dft", "known_error": "In our tests on 21 metals, its reflectance near 633 nm missed the measured one by 4 percentage points in the median, but by 19 to 28 in copper, TiN and AuAl₂, and in an earlier test by 38 in VN."}, "notes": ["The spectrum is that of independent particles, without local fields or spin–orbit coupling. The free electrons' damping isn't calculated, but taken as 0.1 eV. The transitions between bands are smeared by 0.1 eV, and their lifetimes, which would smooth peaks and dips, are left out.", "A reflectance is a flat surface's at normal incidence, and the colour is that of its mirror reflection in daylight. They and ε are means over polarisations. The film is free-standing and has that mean ε, and the sunlight is AM1.5G. The sphere is far smaller than the wavelength, and a value for a range is a mean over photon energy. The dip is the lowest clear local minimum from 390 to 750 nm, and its place is only rough.", "The lowest plasmon is taken as the first energy at which ε₁ rises through zero with an ε₂ under 2, or under 5 if that zero is sharp. The strongest peak of energy loss can lie far higher. Over 8 eV ε₁ often grazes zero, so the plasmon can be many eV wide, and another zero could have counted. Its energy hasn't been tested against measurement."], "structure": {"cell": {"a": 6.614, "c": 3.754}, "sites": [["Hf", "3f", 0.4206, 0, 0], ["Ru", "3g", 0.7494, 0, 0.5], ["Ge", "1a", 0, 0, 0], ["Si", "2d", "1/3", "2/3", 0.5]], "relaxed_in": "r²SCAN", "starting_structure": "a calculated one from the Open Quantum Materials Database"}, "values": {"unscreened_plasma_energy_of_free_electrons_eV": 4.03, "least_unscreened_plasma_energy_over_polarisations_eV": 2.17, "polarisation_of_plasmon_and_onset": "along c", "lowest_plasmon_eV": 20.87, "interband_onset_eV": null, "reflectance_percent": {"450 nm": 51, "550 nm": 51, "633 nm": 50, "650 nm": 49}, "permittivity_at_633_nm": {"ε1": 12, "ε2": 21}, "dip_in_reflectance": {"wavelength_nm": 700, "reflectance_percent": 47}, "interband_ε2": {"0.5 eV": 21, "0.75 eV": 26, "1 eV": 28, "1.25 eV": 21, "1.5 eV": 18, "2 eV": 22, "3 eV": 20, "5 eV": 9.0}, "colour_CIELAB": {"L*": 77, "a*": -1, "b*": 0, "C*": 1}, "sunlight_absorbed_by_an_opaque_piece_percent": 45, "daylight_through_a_10_nm_film_percent": 20, "width_of_hyperbolic_range_eV": 0.36, "absorption_of_a_small_sphere_in_water_um2_per_um3": {"400 to 700 nm": 11, "700 to 1350 nm": 5.3}, "mean_interband_ε2_from_800_to_2500_nm": 23}, "ground_state": {"method": "r²SCAN", "program": "dft", "energy_above_hull_meV_per_atom": 58, "magnetic_order": "none"}, "notes_on_the_results": {"notes": ["The free electrons' plasma energy is 4.03 eV (2.2 across c and 6.3 along c). The plasmon is given for light polarised along c, where the crystal conducts best. That polarisation's ε₁ first rises through zero at 1.63 eV, but with an ε₂ of 11 that is too damped to count as a plasmon. The lowest zero that is sharp, or has little loss, is the plasmon at 20.87 eV.", "Up to 8 eV, the mean ε₂ of the transitions between bands has local peaks of 31 at 0.9 eV and 23 at 2.2 eV. For light polarised along c, the ε₂ of the transitions between bands is already over 1 at 0.3 eV, the lowest energy that is looked at, so no onset is given. A clear window, in which it stays under 1 just above the plasmon, is looked for only where the plasmon lies under 5 eV.", "At 633 nm, depending on the polarisation, it reflects 52% across c and 45% along c, a contrast of 7 points.", "The absorption of a small sphere of it in water has no strong, clear peak between 0.5 and 5 eV, but rises to 51 μm² per μm³ by 5 eV. The sphere's plasmon needs ε₁ near −3.5 and a small ε₂.", "From 0.47 eV to 0.83 eV the crystal is hyperbolic: ε₁ is negative for one polarisation and positive for another, and in both larger in size than ε₂. The loss matters least at 0.68 eV, where ε is 32 + 23i across c and −63 + 42i along c. Its lower end is set by the positive ε₁, and just beyond it ε is 22 + 22i across c. Its upper end is set by the positive ε₁, and just beyond it ε is 32 + 32i across c."]}, "run_times": {"this_property": ["r²SCAN single point with independent-particle optics (9 atoms, 588 k-points, 150 bands, k·p interpolation between the k-points): 2.0 min on 4 vCPUs (AMD EPYC)."]}}